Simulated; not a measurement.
{"formula": "AgAlS2", "space_group": "I-42d", "property": "relaxed structure and ground state", "method": {"name": "BLYP", "program": "dft", "in_general": "The crystal is relaxed with density functional theory in a plane-wave PAW code, using BLYP, a GGA functional, with spin. DFT starts from a learned potential's guess (PET-MAD or PET-OMat) where that lies near the starting structure, and from the starting structure too where the guess goes far. A few collinear magnetic orders are tried wherever a moment survives, and the relaxation keeps the starting symmetry unless such an order lowers it. All this is at 0 K, for perfectly ordered crystals, without zero-point energy, spin–orbit coupling, a Hubbard U or long-range dispersion forces."}, "values": {"volume_Å3_per_atom": 22.84, "density_g_per_cm3": 3.62, "formation_energy_eV_per_atom": -0.913, "band_gap_eV": 1.75, "least_direct_gap_eV": 1.79, "magnetic_order": "none"}, "structure": {"cell": {"a": 5.858, "c": 10.648}, "sites": [["Ag", "4a", 0, 0, 0], ["Al", "4b", 0, 0, 0.5], ["S", "8d", 0.3, 0.25, 0.125]], "relaxed_in": "BLYP", "starting_structure": "a measured one from the Crystallography Open Database", "before_relaxation": {"space_group": "I-42d", "cell": {"a": 5.695, "c": 10.26}, "sites": [["Ag", "4a", 0, 0, 0], ["Al", "4b", 0, 0, 0.5], ["S", "8d", 0.3, 0.25, 0.125]]}}, "measured": ["Measured at an unlisted temperature: a = 5.695 Å and c = 10.260 Å (Hahn et al., Zeitschrift für anorganische und allgemeine Chemie, 1953; COD 1509153). The relaxed volume is 9.8% larger. In the measured cell, the relaxed fractional coordinates put every atom within 0.01 Å of its measured place."], "notes_on_the_results": {"notes": ["Relaxed AgAlS₂: space group I-42d, 8 atoms in the primitive cell, 22.84 Å³ per atom, 3.62 g/cm³", "Neighbours: Ag has 4 S at 2.65 Å [AgS₄ tetrahedron, angles 105 to 120°]. Al has 4 S at 2.30 Å [AlS₄ tetrahedron]. S has 2 Al at 2.30 Å (119° apart) and 2 Ag at 2.65 Å. The shortest Ag–Ag distance is 3.96 Å, Ag–Al 3.96 Å and Al–Al 3.96 Å.", "Formation energy: −0.913 eV per atom, from fcc Ag (space group Fm-3m), fcc Al (space group Fm-3m) and orthorhombic S₈ (space group Fddd).", "Magnetism: no moments survive from a start with parallel spins.", "Band gap (BLYP): 1.75 eV, indirect, from a point near k = (0.56, 0, 0) to Γ. The least direct gap is 1.79 eV, at Γ. Here k is in the reciprocal axes of the conventional cell."]}, "run_times": {"this_calculation": ["BLYP single point, 2 runs (8 atoms): 6 s (75 k-points, spin-polarised) and 7 s (200 k-points) on 4 vCPUs (Intel Xeon).", "BLYP relaxation (8 atoms, 75 k-points, 6 steps): 8 s on 4 vCPUs (Intel Xeon).", "BLYP single point with band energies, 3 runs (8 atoms, 75 k-points): from 5 s (bands at 10 k-points) to 10 s (bands at 39 k-points) on 4 vCPUs (Intel Xeon), summing to 21 s.", "Together these used 2.8 vCPU-minutes."]}}